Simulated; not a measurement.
{"formula": "WAl12", "space_group": "Im-3", "property": "electron–phonon coupling and superconductivity", "method": {"name": "Harmonic phonons and their coupling to the electrons by linear response in r²SCAN, without spin–orbit coupling, and then the isotropic Eliashberg equations, with an assumed μ* of 0.13, the conventional value (arXiv:cond-mat/9604124), which we take at the phonons' root mean square energy", "program": "dft", "known_error": "In our tests on 39 superconductors it gave 0.3 to 5.5 times the measured transition temperature, and typically 1.3 times, on 20 its λ was typically 1.5 times the value inferred from experiment, and a few metals that hardly superconduct, or don't, got transitions of up to 12 K."}, "notes": ["The mesh of phonons stands for a supercell 13 Å wide. The electrons' smearing of 0.4 eV, with which the phonons were calculated, can hide a weak charge-density wave. For the sums over the Fermi surface, the phonons and their coupling were interpolated onto a much denser mesh.", "Spin–orbit coupling is left out, which may matter with W.", "A transition temperature of zero means that none was found down to 0.1 K."], "caution": "Some of these results are doubtful; see the notes after them.", "structure": {"cell": {"a": 7.539}, "sites": [["W", "2a", 0, 0, 0], ["Al", "24g", 0, 0.1869, 0.3074]], "relaxed_in": "r²SCAN", "starting_structure": "a calculated one from the Materials Project"}, "values": {"electron_phonon_coupling_lambda": 0.3, "lambda_by_the_element_that_moves": {"W": 0.03, "Al": 0.27}, "three_lowest_branches_share_of_lambda_percent": 14, "most_strongly_coupled_share_of_the_zone_that_gives_half_of_lambda_percent": 43, "superconducting_temperature_K": 0.0, "superconducting_temperature_at_other_mu_star_K": {"0.10": 0.11, "0.16": 0}, "superconducting_temperature_anisotropic_K": 0.0, "sommerfeld_coefficient_with_phonon_enhancement_mJ_per_K2_per_mol_of_formula_units": 10, "states_of_both_spins_at_fermi_level_per_eV_per_atom": 0.25, "plasma_energy_eV": 3.7, "root_mean_square_fermi_speed_1e6_m_per_s": 0.59, "coupling_weighted_logarithmic_mean_phonon_energy_meV": 25, "coupling_weighted_root_mean_square_phonon_energy_meV": 30, "lambda_times_mean_square_phonon_energy_meV2": 260, "phonon_energy_below_which_half_of_lambda_lies_meV": 28, "highest_phonon_energy_meV": 48}, "ground_state": {"method": "r²SCAN", "program": "dft", "energy_above_hull_meV_per_atom": 17, "magnetic_order": "none"}, "notes_on_the_results": {"notes": ["The density of states is averaged over much less than 0.1 eV, and a mean over that range differs from it.", "With an eighth of the points on the mesh for the Fermi surface, λ comes out within 1%. The full mesh's density of states is within 3% of the converged one. The phonons' own mesh wasn't refined."]}, "run_times": {"this_property": ["r²SCAN single point, 2 runs (13 atoms): 5 s (4×4×4 k-mesh) and 9 s (8×8×8 k-mesh) on 4 vCPUs (Intel Xeon).", "r²SCAN relaxation (13 atoms, 6×6×6 k-mesh, 2 steps): 6 s on 4 vCPUs (AMD EPYC).", "r²SCAN DFPT electron–phonon coupling with its ground state, Boltzmann resistivity and Eliashberg equations (13 atoms, 6×6×6 k-mesh, 2×2×2 q-mesh, 14×14×14 fine k- and q-mesh): 19 min on 16 vCPUs (AMD EPYC).", "Together these used 5.1 vCPU-hours."]}}